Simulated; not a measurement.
{"formula": "Y4NpS5", "space_group": "I4/mmm", "property": "magnetic ground state among collinear orders", "method": {"name": "r²SCAN", "program": "dft", "known_error": "On compounds of Ce, Yb and the actinides in our tests, it told rightly whether a magnet has a net moment or is an antiferromagnet in 29 of 41, and gave moments to 30 of 43 that have no magnetic order."}, "notes": ["The moments are spins alone, and a site's is that within a sphere whose radius is about 0.4 of its atom's shortest bond.", "The values with spin–orbit coupling rest on a further run, with no atom moved and the spins started along c. All the others leave it out. A small change in an actinide's spin doesn't show that the coupling matters little.", "A partly filled 5f shell has several states in r²SCAN, and a calculation can end in one that is up to 0.1 eV per atom above the lowest, with another gap and another ranking of the magnetic orders. In our tests, r²SCAN's volumes for metals with moments on uranium, plutonium or americium ran from 6% too small to 15% too large.", "The moments on neptunium are the spins alone, without the orbital moment, which opposes the spin and is usually as large or larger. The real moments on neptunium, and their order, may be quite different, and in many such metals they vanish.", "The fillings of the 5f orbitals in these states weren't compared, so some of the difference between them may not be a coupling of the spins.", "DFT can miss strong correlation in the 5f bands of neptunium, so the real states at the Fermi level may be quite different.", "r²SCAN can give a metal moments that are too large, or that the real one lacks, and can choose the wrong order."], "caution": "Some of these results are doubtful; see the notes after them.", "structure": {"cell": {"a": 3.926, "c": 27.699}, "sites": [["Y", "4e", 0, 0, 0.1997], ["Y", "4e", 0, 0, 0.4008], ["Np", "2a", 0, 0, 0], ["S", "2b", 0, 0, 0.5], ["S", "4e", 0, 0, 0.1012], ["S", "4e", 0, 0, 0.2999]], "relaxed_in": "r²SCAN", "starting_structure": "a calculated one from the Alexandria database"}, "values": {"magnetic_order": "antiferromagnetic", "kind_of_order_is_decided_in_this_method": true, "net_moment_μB_per_formula_unit": 0.0, "site_moments_μB": {"Np": [3.59, -3.59]}, "with_spin_orbit": {"sizes_of_spin_moments_μB": {"Np": 3.4}}, "without_it_on_the_same_k_points": {"sizes_of_spin_moments_μB": {"Np": 3.59}}, "list_of_orders_from_another_structure_or_filling": [{"order": "the ground state's order (spins opposed in half of the Np–Np pairs at 3.91 Å, all at 5.54 Å and half at 14.18 Å)", "energy_meV_per_magnetic_atom": -213}, {"order": "spins opposed in all of the Np–Np pairs at 3.91 Å, none at 5.54 Å and half at 14.18 Å", "energy_meV_per_magnetic_atom": -72}, {"order": "spins opposed in none of the Np–Np pairs at 3.91 Å, none at 5.54 Å and all at 14.18 Å", "energy_meV_per_magnetic_atom": -25}, {"order": "parallel spins", "energy_meV_per_magnetic_atom": 0}]}, "ground_state": {"method": "r²SCAN", "program": "dft", "energy_above_hull_meV_per_atom": 2}, "notes_on_the_results": {"notes": ["By their coarse meshes of k-points, the list's energies can be several meV off.", "Spins are opposed in half of the Np–Np pairs at 3.93 Å and in all at 5.55 Å. The spins form alternating (101) layers, 3.9 Å apart. The pairs that S bridges at over 140° are Np–S–Np at 5.55 Å (180°), all opposed.", "This is the lowest state found from eight collinear starts. The list's distances and energies, per Np, are from rougher runs with fewer k-points, on the structure to which parallel spins first relaxed. With the two compared states relaxed and with the full k-points, this state lies 44 meV per Np below parallel spins.", "Parallel spins gain 192 meV per Np on leaving the crystal's symmetry, under which the electrons share a degenerate level's orbitals equally. That comes from filling some of those orbitals rather than others, together with the distortion, and mostly from the filling if the atoms hardly move. The comparison of the orders allows for it.", "Spin–orbit coupling, which the search of orders leaves out, splits an f shell's levels by itself, so the real crystal may gain nothing by distorting.", "In its magnetic order, a distortion strains the crystal by up to 0.3%, which is averaged out in the structure that is given.", "The list is from before parallel spins gained 192 meV per Np, so its differences hold much of that gain, and aren't couplings of the spins."]}}